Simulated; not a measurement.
{"formula": "Y2TeS2", "space_group": "Immm", "property": "infrared spectrum", "method": {"name": "r²SCAN+rVV10, from the harmonic vibrations at Γ and the Born charges, with the response to a field in r²SCAN", "program": "dft", "known_error": "In our tests of r²SCAN on 200 measured infrared and Raman lines of 41 crystals, half of the frequencies were within 1.6% and nine in ten within 7%, soft ones worst, but no intensity was compared with a measurement."}, "notes": ["By symmetry, the optical modes are 2Ag + 2B2g + 2B3g, seen in Raman spectra alone; and 2B1u + 2B2u + 2B3u, seen in infrared spectra alone.", "Only a few kinds of bond are examined in naming a mode's motion, so it may also stretch others.", "The lines are at their harmonic, transverse frequencies. Stability away from Γ wasn't calculated. Intensities are areas, averaged over directions and for a mole of the formula as it's written. A relative one has the largest as 100, and is null where symmetry forbids the line. Brackets give the direction of the field that is absorbed. Only the main shares of the kinetic energy are given.", "The values leave out spin–orbit coupling.", "The remaining notes are on the crystal's structure and ground state.", "The gap in r²SCAN+rVV10 is typically 20 to 30% too narrow, by our tests.", "With spin–orbit coupling a gap in r²SCAN+rVV10 is usually too narrow, so it needn't be nearer the real one than the gap without."], "values": {"infrared_active_lines": 6, "strongest_line_cm-1": 262, "its_intensity_km_per_mol": 1055, "total_intensity_km_per_mol": 2561, "highest_polar_longitudinal_frequency_cm-1": 367, "lines": [{"frequency_cm-1": 38, "symmetry": "B2u (∥ b)", "relative_intensity": 0, "raman_active": false, "kinetic_energy": "Te 65%, Y 27%"}, {"frequency_cm-1": 113, "symmetry": "B2g", "relative_intensity": null, "raman_active": true, "kinetic_energy": "Y 91%"}, {"frequency_cm-1": 116, "symmetry": "B3g", "relative_intensity": null, "raman_active": true, "kinetic_energy": "Y 93%"}, {"frequency_cm-1": 129, "symmetry": "B3u (∥ a)", "relative_intensity": 15, "raman_active": false, "kinetic_energy": "Te 65%, Y 26%"}, {"frequency_cm-1": 160, "symmetry": "Ag", "relative_intensity": null, "raman_active": true, "kinetic_energy": "Y 65%, S 35%"}, {"frequency_cm-1": 161, "symmetry": "B1u (∥ c)", "relative_intensity": 20, "raman_active": false, "kinetic_energy": "Te 63%, Y 34%"}, {"frequency_cm-1": 211, "symmetry": "B3u (∥ a)", "relative_intensity": 69, "raman_active": false, "kinetic_energy": "S 74%, Y 26%", "motion": "stretches Y–S"}, {"frequency_cm-1": 229, "symmetry": "Ag", "relative_intensity": null, "raman_active": true, "kinetic_energy": "S 65%, Y 35%", "motion": "stretches Y–S"}, {"frequency_cm-1": 233, "symmetry": "B1u (∥ c)", "relative_intensity": 37, "raman_active": false, "kinetic_energy": "S 80%, Y 18%", "motion": "stretches Y–S"}, {"frequency_cm-1": 239, "symmetry": "B2g", "relative_intensity": null, "raman_active": true, "kinetic_energy": "S 91%", "motion": "stretches Y–S"}, {"frequency_cm-1": 262, "symmetry": "B2u (∥ b)", "relative_intensity": 100, "raman_active": false, "kinetic_energy": "S 75%, Y 25%", "motion": "stretches Y–S"}, {"frequency_cm-1": 314, "symmetry": "B3g", "relative_intensity": null, "raman_active": true, "kinetic_energy": "S 93%", "motion": "stretches Y–S"}]}, "structure": {"cell": {"a": 4.179, "b": 5.343, "c": 13.375}, "sites": [["Y", "4i", 0, 0, 0.1668], ["Te", "2b", 0, 0.5, 0.5], ["S", "4j", 0.5, 0, 0.2981]], "relaxed_in": "r²SCAN+rVV10", "starting_structure": "a calculated one from the Materials Project"}, "ground_state": {"method": "r²SCAN+rVV10", "program": "dft", "energy_above_hull_meV_per_atom": 15, "magnetic_order": "none"}, "notes_on_the_results": {"notes": ["The Born charges, as means over directions and each element's atoms, are 3.90 for Y, −2.46 for Te and −2.67 for S. A line's dipole needn't follow from the mean Born charges, since their principal values run from −3.55 to −0.62 for Te and from −3.50 to −2.00 for S."]}, "run_times": {"this_property": ["r²SCAN+rVV10 finite-difference Γ-point phonons with their ground state (5 atoms, 120 k-points): 19 s on 16 vCPUs (AMD EPYC).", "r²SCAN DFPT permittivity and Born charges with their ground state (5 atoms, 120 k-points, further k-points of its own for the field's response): 33 s on 4 vCPUs (AMD EPYC).", "Together these used 7.3 vCPU-minutes."]}}